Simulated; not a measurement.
{"formula": "Cr3O4", "space_group": "I4_1/amd", "property": "orbital make-up of the electronic states", "method": {"name": "r²SCAN+U (U = 1 eV on Cr), with Löwdin's projections of the states", "program": "our DFT code", "known_error": "In our tests on eleven compounds of Cr to Ni, VASP's U, which acts on other orbitals than our DFT code's, gave the d states 1 to 9 points more of the valence edge, in one made the lowest empty state another band's, and moved the d states' centre up by up to 0.4 eV and the anion's p down by up to 0.6 in the five where those were compared, while another choice of orbitals often changes a share by 10 to 60% of itself."}, "notes": ["Our DFT code projects the states on free atoms' orbitals, made orthogonal by Löwdin's method, and our own script averages over energy, so counts and shares are approximate.", "A shell's centre is the mean energy of the middle 80% of its filled states, over all its element's atoms, and its marks are the means around their 10% and 90% points. Its count includes its share of the bonds, so a formally empty shell has one too.", "What a shell has below the lowest energy that is counted, as in the 2s bands of N, O and F, is left out, so its count can be short.", "Energies are from the valence-band top, and states are counted down to −12 eV. A shell may have gaps between its marks, so its centre is a mean and needn't be a level. Weight in a distant band can pull a mark far out, and the centre too.", "The U lowers the filled states of the shell that it acts on and raises the empty ones, so these figures depend on its size.", "The shares of the highest filled and the lowest empty state are means over any states that are degenerate with them. Those within 0.3 eV can differ, since a flatter band nearby can outweigh that state.", "The rest of the states lies in shells that aren't named, such as most elements' outer s, or in no orbital, as between the atoms. Most metals' empty p shells aren't projected on, so their neighbours' counts and shares take in part of that weight.", "The remaining notes are on the crystal's structure and ground state.", "In our tests on oxides, the gap in r²SCAN with a U missed measured ones by 0.5 eV on average, and was about as often too wide as too narrow.", "r²SCAN+U can choose the wrong magnetic order, or give one to a crystal that really has none."], "caution": "The crystal's structure or ground state is in some doubt; see the notes after the results.", "structure": {"origin_choice": 2, "cell": {"a": 6.201, "c": 7.571}, "sites": [["Cr", "4a", 0, 0.75, 0.125], ["Cr", "8d", 0, 0, 0.5], ["O", "16h", 0, 0.0443, 0.2391]], "relaxed_in": "r²SCAN+U (U = 1 eV on Cr)", "starting_structure": "a calculated one from the Open Quantum Materials Database"}, "values": {"filled_shells": {"Cr 3d": {"electrons_per_atom": 4.2, "centre_eV": -2.88, "lower_mark_eV": -6.5, "upper_mark_eV": -0.3}, "O 2p": {"electrons_per_atom": 5.0, "centre_eV": -5.08, "lower_mark_eV": -6.9, "upper_mark_eV": -2.8}}, "shares_within_0.3_eV_of_the_valence_band_top_percent": {"Cr 3d": 78, "O 2p": 18, "the rest": 4}, "shares_within_0.3_eV_of_the_conduction_band_bottom_percent": {"Cr 3d": 82, "O 2p": 8, "the rest": 10}, "shares_of_the_highest_filled_state_percent": {"Cr 3d": 74, "O 2p": 22, "the rest": 5}, "shares_of_the_lowest_empty_state_percent": {"Cr 3d": 84, "O 2p": 6, "the rest": 10}}, "ground_state": {"method": "r²SCAN+U", "program": "our DFT code", "energy_above_hull_meV_per_atom": 81, "magnetic_order": "antiferromagnetic", "kind_of_order_is_decided_in_this_method": false}, "notes_on_the_results": {"notes": ["The remaining notes are on the crystal's structure and ground state.", "The lowest calculated mixture of competing phases rests on the fitted energy of Cr, with which that metal's compounds are usually off by 0.1 eV for each of its atoms, and seldom by over 0.3. Alloys and other metal-rich compounds of Cr are left out in r²SCAN+U, and one of them might lower the mixture.", "The magnetic order is undecided, since the states that were compared may fill their orbitals differently.", "In its magnetic order, a distortion shifts atoms by up to 0.03 Å, which is averaged out in the structure that is given.", "The electrons with a U may settle in several states, and this is the lowest that a search found in this cell."]}, "run_times": {"this_property": ["Our DFT code, r²SCAN+U single point with density of states (14 atoms, 6×6×6 k-mesh, 13×13×13 k-mesh for the density of states, spin-polarised): 91 s on 16 vCPUs (AMD EPYC)."]}}